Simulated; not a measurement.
{"material": "amorphous SiO₂/largely crystalline HfO₂ with an oxide layer of 75% Ag and 25% Mo", "family": "dipole layers between amorphous silica and largely crystalline hafnia", "design": {"dopant": "Mo", "codopant": "Ag", "share": 75}, "added_cations_1e14_per_cm2": {"Ag": 5.44, "Mo": 1.81}, "method": "Learned potentials made this structure. NEP89 quenched the two films, and PET-MAD relaxed them, and then, with every mass set to 25 u, melted the middle of the stack at 5000 K, held it at 3200 K for 4.5 ps, cooled it to 1400 K in 9 ps and then to 100 K, and relaxed it. r²SCAN at 500 eV (PAW, Γ point, dipole correction) then relaxed it for up to 12 steps, towards 0.12 eV/Å. Atoms tagged 0 stayed where the potentials put them, and those tagged 2 moved as one body. The undoped stacks' and crystalline oxides' values were calculated beforehand in the DFT code, with the same PAW files. A threshold shift is the vacuum step of a blank, which is the same stack with a layer of HfO₂, less this stack's.", "check_against_measurements": "This method missed its check: for six elements, differences between mean shifts were 0.32 V off, where 0.25 was allowed and predicting no change gives 0.44. That supports a large change's direction, and not its size. The other quantities are unchecked. No measured shift was compared for Ag. No measured shift was compared for Mo.", "limits": "There is no silicon channel, gate metal or fixed charge, and the layer was put at the interface by hand. The potentials have no explicit long-range electrostatics. PET-MAD's energies favour large dipoles more than r²SCAN's do, so it probably exaggerates differences between layers. The slab's free faces can set its gap. The melt's height is fixed by an assumed volume for each oxide, which the added thickness mostly repeats.", "note": "This is one small glass. Its step scatters from glass to glass by 0.6 to 1.2 V, depending on the layer, so only the mean of many is a prediction. A state's shares are as the DFT code divides it among the atoms, and another division would give other shares.", "zero_of_the_shifts": "The blank only adds HfO₂ to HfO₂, which should shift nothing, yet its vacuum step lies 0.26 ± 0.05 V from that of the stack with no layer, for an unknown cause. So the zero of these shifts is unsure by about that much, and those from the blank were mostly more negative than the measured ones.", "threshold_shift_of_all_cells_V": {"mean": -0.892, "standard_error": 0.084, "cells": 124, "mean_from_the_stack_with_no_layer": -0.617}, "r2SCAN": {"vacuum_step_hafnia_less_silica_eV": 0.44, "slab_gap_eV": 2.103, "highest_filled_state_shares": {"O": 0.39, "Si": 0.01, "Hf": 0.02, "Ag": 0.58, "Mo": 0.0}, "lowest_empty_state_shares": {"O": 0.43, "Si": 0.07, "Hf": 0.0, "Ag": 0.48, "Mo": 0.02}, "threshold_shift_V": -2.129, "largest_force_left_eV_per_angstrom": 0.098, "dopants": {"Ag": {"effective_coordination_number": 3.02, "oxygen_bond_angstrom": 2.289, "share_of_its_oxygens_on_Si": 0.44, "share_of_its_oxygens_on_Hf": 0.5}, "Mo": {"effective_coordination_number": 3.91, "oxygen_bond_angstrom": 1.767, "share_of_its_oxygens_on_Si": 0.12, "share_of_its_oxygens_on_Hf": 0.62}}, "Si_O_Si_bridges": 45, "oxygens_on_one_Si": 6, "O_O_bonds": 0}, "structure_from_the_learned_potentials": {"cell_angstrom": [10.5, 10.5, 29.0], "elements": "O O O O O O O O O Si O O Si Si O Si Si Si O O O O O O O Si O O O O O Si O O O O O O O O O O Si Si Si O Si O O O Si O O O Si Si O O Si Si Si O Si O Si Si O O Si O Si Si O Hf O O O O O O O Hf Hf O O O Hf Hf O Hf O O O Hf Hf O Hf O O O Hf O O O O O O Hf O O O O Hf O O Hf O Hf Hf O O O O Hf O Hf O O O O O Hf O Hf Hf O Hf Hf O Hf O Hf O O Ag Ag Ag O O Ag O O Ag Mo O O Mo O Ag O O", "tags": "10010001001010111010110111011000110111100011001000000010111011111011000022212112122111212112221111111212121121222111112212211211122222122122212211111111111111111", "positions_angstrom": [[3.153, 2.313, 10.196], [7.977, 2.748, 6.846], [0.426, 9.484, 7.428], [10.318, 8.532, 14.529], [2.584, 2.646, 5.718], [4.185, 0.449, 6.18], [9.515, 9.741, 5.242], [1.573, 5.729, 9.812], [2.039, 4.202, 7.745], [7.746, 1.691, 8.042], [10.174, 0.776, 14.284], [6.371, 1.012, 7.585], [2.322, 1.092, 9.499], [0.568, 9.525, 5.802], [6.043, 4.331, 13.377], [5.318, 5.1, 9.622], [1.804, 5.738, 11.411], [9.56, 9.828, 8.216], [5.87, 0.305, 10.233], [1.297, 8.131, 5.304], [8.723, 5.975, 10.12], [3.268, 10.287, 9.712], [8.597, 4.931, 5.605], [8.88, 8.047, 11.737], [7.621, 2.11, 9.611], [3.61, 3.256, 11.404], [0.085, 3.268, 6.217], [8.094, 5.797, 12.64], [5.713, 6.406, 10.459], [8.351, 9.051, 7.461], [9.152, 0.88, 8.046], [5.559, 10.349, 6.838], [4.222, 2.582, 12.738], [0.282, 6.103, 11.933], [2.138, 6.81, 7.48], [0.869, 1.173, 10.168], [9.771, 9.315, 9.709], [6.715, 2.116, 12.056], [2.354, 4.254, 11.845], [9.245, 4.48, 8.188], [2.243, 1.184, 7.871], [7.773, 6.522, 7.556], [9.162, 6.467, 11.624], [4.729, 7.173, 11.496], [9.147, 3.828, 6.68], [1.614, 5.299, 5.422], [5.798, 2.71, 13.278], [8.038, 7.598, 5.219], [1.598, 0.23, 5.469], [6.657, 4.666, 8.815], [1.607, 3.85, 6.226], [4.051, 5.562, 8.738], [10.165, 6.702, 6.585], [6.602, 9.758, 5.698], [7.102, 1.15, 10.849], [1.216, 6.734, 6.145], [0.205, 9.801, 12.225], [5.5, 6.877, 12.911], [4.785, 9.741, 9.657], [2.69, 1.112, 6.302], [6.694, 5.811, 13.479], [3.132, 6.7, 11.716], [9.43, 9.498, 11.274], [4.743, 8.631, 10.846], [0.363, 9.883, 13.877], [8.066, 5.465, 8.736], [4.851, 4.038, 10.717], [8.286, 0.156, 11.377], [8.619, 6.443, 6.183], [5.19, 9.317, 8.07], [2.451, 5.576, 8.493], [8.099, 9.102, 5.849], [5.471, 3.963, 21.964], [4.001, 7.464, 23.351], [2.705, 2.217, 23.726], [3.983, 5.448, 19.297], [5.148, 9.213, 23.777], [6.74, 5.718, 20.203], [1.673, 2.299, 20.154], [8.0, 3.965, 21.774], [0.374, 0.794, 18.416], [6.587, 5.713, 22.255], [1.337, 2.216, 22.251], [4.058, 1.782, 19.228], [10.259, 3.689, 16.768], [1.996, 5.062, 15.489], [1.338, 9.215, 22.249], [9.636, 7.797, 16.265], [10.399, 2.213, 23.778], [5.72, 0.457, 19.59], [4.049, 9.676, 19.531], [2.706, 9.218, 23.724], [2.704, 5.719, 23.725], [4.001, 0.463, 23.354], [0.15, 4.534, 18.804], [0.219, 8.693, 17.643], [3.249, 3.596, 19.739], [2.635, 7.532, 18.703], [4.46, 5.617, 16.462], [5.718, 7.348, 18.402], [7.69, 7.402, 19.491], [2.751, 7.465, 21.767], [9.713, 6.001, 15.128], [5.146, 5.713, 23.776], [8.689, 9.601, 16.438], [7.955, 5.716, 23.73], [6.492, 2.308, 20.175], [7.555, 3.91, 19.626], [0.221, 3.966, 21.965], [0.122, 3.628, 13.888], [0.222, 7.466, 21.964], [10.399, 9.215, 23.777], [9.252, 7.465, 23.357], [9.296, 3.203, 19.272], [2.655, 10.447, 17.267], [6.34, 6.014, 16.912], [2.125, 4.024, 18.138], [2.776, 5.892, 17.482], [4.0, 3.962, 23.355], [8.001, 0.465, 21.772], [9.196, 8.766, 19.605], [7.957, 2.217, 23.731], [8.002, 7.464, 21.772], [2.228, 0.442, 19.345], [1.266, 5.66, 20.139], [6.588, 2.215, 22.256], [7.235, 0.505, 18.323], [9.326, 6.046, 19.48], [6.904, 4.314, 17.746], [2.751, 0.465, 21.768], [5.473, 0.465, 21.964], [9.254, 0.464, 23.355], [0.222, 0.465, 21.96], [1.336, 5.716, 22.251], [4.3, 7.649, 19.77], [5.148, 2.214, 23.781], [6.589, 9.214, 22.254], [9.208, 10.244, 18.245], [5.475, 7.464, 21.963], [9.251, 3.964, 23.358], [7.956, 9.217, 23.729], [0.527, 7.561, 19.33], [2.748, 3.965, 21.77], [10.398, 5.715, 23.779], [10.43, 3.012, 9.553], [0.252, 1.385, 16.293], [3.731, 5.908, 14.28], [1.354, 9.279, 20.157], [6.119, 1.945, 14.623], [0.362, 2.034, 12.294], [6.463, 9.064, 20.184], [8.049, 7.128, 17.43], [6.599, 2.244, 16.815], [0.273, 4.6, 15.31], [1.978, 9.974, 14.318], [2.695, 7.713, 16.059], [2.968, 9.438, 15.821], [4.608, 9.609, 15.445], [7.818, 0.562, 14.997], [0.6, 6.194, 17.554], [6.903, 6.236, 15.0]]}, "structure_after_r2SCAN": {"cell_angstrom": [10.5, 10.5, 29.0], "elements": "O O O O O O O O O Si O O Si Si O Si Si Si O O O O O O O Si O O O O O Si O O O O O O O O O O Si Si Si O Si O O O Si O O O Si Si O O Si Si Si O Si O Si Si O O Si O Si Si O Hf O O O O O O O Hf Hf O O O Hf Hf O Hf O O O Hf Hf O Hf O O O Hf O O O O O O Hf O O O O Hf O O Hf O Hf Hf O O O O Hf O Hf O O O O O Hf O Hf Hf O Hf Hf O Hf O Hf O O Ag Ag Ag O O Ag O O Ag Mo O O Mo O Ag O O", "tags": "10010001001010111010110111011000110111100011001000000010111011111011000022212112122111212112221111111212121121222111112212211211122222122122212211111111111111111", "positions_angstrom": [[3.043, 2.296, 10.209], [7.977, 2.748, 6.846], [0.426, 9.484, 7.428], [10.244, 8.552, 14.476], [2.584, 2.646, 5.718], [4.185, 0.449, 6.18], [9.515, 9.741, 5.242], [1.549, 5.725, 9.793], [2.039, 4.202, 7.745], [7.746, 1.691, 8.042], [10.087, 0.788, 14.146], [6.371, 1.012, 7.585], [2.272, 1.059, 9.494], [0.568, 9.525, 5.802], [5.944, 4.35, 13.271], [5.309, 5.074, 9.62], [1.762, 5.751, 11.394], [9.56, 9.828, 8.216], [5.813, 0.337, 10.217], [1.297, 8.131, 5.304], [8.723, 5.986, 10.103], [3.233, 10.267, 9.695], [8.597, 4.931, 5.605], [8.804, 8.041, 11.731], [7.604, 2.115, 9.602], [3.559, 3.248, 11.384], [0.085, 3.268, 6.217], [8.009, 5.78, 12.581], [5.686, 6.362, 10.483], [8.351, 9.051, 7.461], [9.152, 0.88, 8.046], [5.559, 10.349, 6.838], [4.168, 2.552, 12.698], [0.241, 6.121, 11.91], [2.138, 6.81, 7.48], [0.792, 1.101, 10.102], [9.726, 9.264, 9.69], [6.679, 2.122, 12.034], [2.332, 4.276, 11.82], [9.245, 4.48, 8.188], [2.243, 1.184, 7.871], [7.773, 6.522, 7.556], [9.112, 6.468, 11.625], [4.694, 7.174, 11.478], [9.147, 3.828, 6.68], [1.614, 5.299, 5.422], [5.734, 2.728, 13.234], [8.038, 7.598, 5.219], [1.598, 0.23, 5.469], [6.657, 4.666, 8.815], [1.607, 3.85, 6.226], [4.051, 5.562, 8.738], [10.165, 6.702, 6.585], [6.602, 9.758, 5.698], [7.062, 1.156, 10.836], [1.216, 6.734, 6.145], [0.169, 9.772, 12.153], [5.445, 6.915, 12.895], [4.758, 9.749, 9.647], [2.69, 1.112, 6.302], [6.613, 5.811, 13.434], [3.088, 6.727, 11.672], [9.374, 9.474, 11.248], [4.739, 8.614, 10.799], [0.292, 9.888, 13.807], [8.066, 5.465, 8.736], [4.811, 3.966, 10.647], [8.231, 0.134, 11.324], [8.619, 6.443, 6.183], [5.19, 9.317, 8.07], [2.451, 5.576, 8.493], [8.099, 9.102, 5.849], [5.187, 3.95, 21.832], [3.718, 7.45, 23.219], [2.422, 2.203, 23.594], [3.722, 5.421, 19.155], [4.864, 9.2, 23.645], [6.46, 5.717, 20.076], [1.388, 2.298, 20.017], [7.717, 3.951, 21.642], [0.134, 0.756, 18.286], [6.304, 5.7, 22.122], [1.053, 2.203, 22.119], [3.784, 1.762, 19.115], [9.993, 3.692, 16.594], [1.784, 5.025, 15.344], [1.055, 9.202, 22.117], [9.424, 7.745, 16.148], [10.116, 2.2, 23.646], [5.46, 0.432, 19.474], [3.786, 9.655, 19.42], [2.423, 9.204, 23.592], [2.421, 5.706, 23.593], [3.718, 0.45, 23.222], [-0.119, 4.518, 18.656], [-0.038, 8.659, 17.538], [2.968, 3.577, 19.614], [2.383, 7.51, 18.577], [4.224, 5.655, 16.321], [5.465, 7.347, 18.283], [7.436, 7.393, 19.38], [2.468, 7.452, 21.634], [9.562, 6.014, 14.925], [4.862, 5.699, 23.644], [8.459, 9.542, 16.285], [7.672, 5.703, 23.598], [6.224, 2.295, 20.035], [7.288, 3.905, 19.515], [-0.063, 3.952, 21.832], [-0.096, 3.624, 13.703], [-0.062, 7.452, 21.832], [10.116, 9.202, 23.645], [8.968, 7.451, 23.224], [9.009, 3.192, 19.088], [2.443, 10.419, 17.156], [6.1, 6.019, 16.822], [1.865, 4.009, 17.997], [2.533, 5.869, 17.362], [3.716, 3.949, 23.222], [7.718, 0.451, 21.64], [8.944, 8.75, 19.493], [7.674, 2.203, 23.599], [7.719, 7.45, 21.64], [1.977, 0.424, 19.237], [1.019, 5.622, 19.998], [6.305, 2.202, 22.124], [7.002, 0.437, 18.223], [9.072, 6.017, 19.359], [6.618, 4.316, 17.641], [2.467, 0.452, 21.636], [5.19, 0.452, 21.832], [8.97, 0.45, 23.223], [-0.061, 0.451, 21.828], [1.053, 5.703, 22.118], [4.04, 7.631, 19.657], [4.864, 2.2, 23.649], [6.306, 9.201, 22.122], [8.978, 10.194, 18.104], [5.192, 7.45, 21.831], [8.968, 3.951, 23.226], [7.673, 9.204, 23.597], [0.285, 7.539, 19.226], [2.465, 3.952, 21.638], [10.115, 5.702, 23.647], [10.391, 2.995, 9.574], [0.015, 1.36, 16.185], [3.504, 6.097, 14.21], [1.092, 9.261, 20.032], [6.05, 2.001, 14.589], [0.234, 2.015, 12.21], [6.189, 9.045, 20.061], [7.827, 7.106, 17.334], [6.515, 2.178, 16.805], [0.066, 4.579, 15.146], [1.912, 9.998, 14.199], [2.441, 7.709, 15.946], [2.826, 9.417, 15.73], [4.49, 9.52, 15.419], [7.643, 0.515, 14.92], [0.348, 6.178, 17.408], [6.809, 6.22, 14.949]]}, "run_times": ["melt and quench of 2 cells with the learned potential PET-MAD, 64 runs (161 atoms): 1,907 to 6,423 s each on 4 vCPUs (AMD EPYC, Intel Xeon).", "r²SCAN relaxation, 124 runs (161 atoms): 119 to 1,151 s each on 16 vCPUs (AMD EPYC, Intel Xeon).", "HSE06 single point, 4 runs (161 atoms): 482 to 932 s each on 16 vCPUs (AMD EPYC, Intel Xeon)."]}